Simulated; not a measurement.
{"formula": "Hg2InAlCl4", "space_group": "Cm", "property": "effective masses", "method": {"name": "r²SCAN+rVV10 without spin–orbit coupling or phonons, as the bare bands' conductivity masses, averaged over each edge's carriers at 300 K", "program": "The DFT code and BoltzTraP2 26.3.1", "known_error": "In our tests against HSE06 with spin–orbit coupling, r²SCAN's mean masses were 8% off for the electrons of 12 semiconductors and 13% off for the holes of nine, which were mostly too light."}, "notes": ["A carrier's mass is the harmonic mean over directions.", "The distance to the next band is the least at one k-point, among the states within 0.1 eV of the edge.", "Spin–orbit coupling on its heavy atoms can change the masses markedly.", "Coordinates of k are in the reciprocal axes of the conventional cell.", "The remaining notes are on the crystal's structure and ground state.", "With spin–orbit coupling a gap in r²SCAN+rVV10 is usually too narrow, so it needn't be nearer the real one than the gap without."], "caution": "Some of these results are doubtful; see the notes after them.", "values": {"electron_mass_mₑ": 0.72, "electron_masses_by_direction_mₑ": {"along b": 0.44, "at 7° from the normal to the bc plane": 0.74, "at 7° from c": 2.0}, "electron_density_of_states_mass_mₑ": 2.2, "effective_density_of_conduction_states_at_300_K_per_cm3": 8.4e+19, "conduction_bottom_at": "near k = (0.14, 0.62, −0.51)", "distance_to_the_next_conduction_band_eV": 0.36, "hole_mass_mₑ": 0.18, "hole_masses_by_direction_mₑ": {"at 2° from a": 0.081, "along b": 0.27, "at 2° from the normal to the ab plane": 5.9}, "hole_density_of_states_mass_mₑ": 0.47, "effective_density_of_valence_states_at_300_K_per_cm3": 8.1e+18, "valence_top_at": "zone-boundary point k = (0, 1, 0.5)", "distance_to_the_next_valence_band_eV": 2.95}, "structure": {"cell": {"a": 5.962, "b": 12.504, "c": 6.323, "beta": 97.09}, "sites": [["Hg", "4b", 0, 0.2267, 0], ["In", "2a", 0.0304, 0, 0.1781], ["Al", "2a", 0.5447, 0, 0.6496], ["Cl", "2a", 0.4909, 0, 0.9831], ["Cl", "2a", 0.906, 0, 0.6501], ["Cl", "4b", 0.4038, 0.1412, 0.4962]], "relaxed_in": "r²SCAN+rVV10", "starting_structure": "a calculated one from the Alexandria database"}, "ground_state": {"method": "r²SCAN+rVV10", "program": "dft", "energy_above_hull_meV_per_atom": 59, "magnetic_order": "none"}, "notes_on_the_results": {"notes": ["The conduction band comes within 0.02 eV of its bottom at a point near k = (0.14, 0.6, −0.5) too.", "A check of the slopes at some points suggests that the interpolation makes the electrons about 7% too light.", "The remaining notes are on the crystal's structure and ground state.", "The crystal's relaxation began in space group P1 with 8 atoms in the primitive cell, and ended within 0.03 Å of the higher symmetry of space group Cm.", "At its size, the gap in r²SCAN+rVV10 is typically 20 to 40% too narrow, by our tests, and can be under half the real one."]}, "run_times": {"this_property": ["r²SCAN+rVV10 single point with band energies, 5 runs (8 atoms, 48 k-points): from 9 s (bands at 265 k-points) to 19 s (bands at 320 k-points) on 16 vCPUs, summing to 74 s.", "r²SCAN+rVV10 single point with band energies (8 atoms, 48 k-points, bands at 1 k-point): 16 s on 4 vCPUs (Intel Xeon).", "BoltzTraP2, band interpolation and Boltzmann transport (8 atoms, 3 bands, 638 irreducible k-points): 7 s on 4 vCPUs (Intel Xeon).", "Together these used 21 vCPU-minutes."]}}